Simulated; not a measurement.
{"formula": "Li2MgHg3", "space_group": "P4/mmm", "property": "optical response and colour of a metal", "method": {"name": "r²SCAN", "program": "dft", "known_error": "In our tests on 21 metals, its reflectance near 633 nm missed the measured one by 4 percentage points in the median, but by 19 to 28 in copper, TiN and AuAl₂, and in an earlier test by 38 in VN."}, "notes": ["The spectrum is that of independent particles, without local fields or spin–orbit coupling. The free electrons' damping isn't calculated, but taken as 0.1 eV. The transitions between bands are smeared by 0.1 eV, and their lifetimes, which would smooth peaks and dips, are left out.", "A reflectance is a flat surface's at normal incidence, and the colour is that of its mirror reflection in daylight. They and ε are means over polarisations. The film is free-standing and has that mean ε, and the sunlight is AM1.5G. The sphere is far smaller than the wavelength, and a value for a range is a mean over photon energy. The dip is the lowest clear local minimum from 390 to 750 nm, and its place is only rough.", "The lowest plasmon is taken as the first energy at which ε₁ rises through zero with an ε₂ under 2, or under 5 if that zero is sharp. The strongest peak of energy loss can lie far higher."], "values": {"unscreened_plasma_energy_of_free_electrons_eV": 8.02, "least_unscreened_plasma_energy_over_polarisations_eV": 7.62, "polarisation_of_plasmon_and_onset": "none, as they are those of the mean ε", "lowest_plasmon_eV": 7.46, "interband_onset_eV": null, "reflectance_percent": {"450 nm": 85, "550 nm": 81, "633 nm": 80, "650 nm": 80}, "permittivity_at_633_nm": {"ε1": -22, "ε2": 16}, "dip_in_reflectance": {"wavelength_nm": 650, "reflectance_percent": 80}, "interband_ε2": {"0.5 eV": 50, "0.75 eV": 30, "1 eV": 35, "1.25 eV": 25, "1.5 eV": 20, "2 eV": 14, "3 eV": 3.6, "5 eV": 2.1}, "plasmonic_quality_−ε1/ε2_at_633_nm": 1.4, "colour_CIELAB": {"L*": 92, "a*": 0, "b*": -2, "C*": 2}, "sunlight_absorbed_by_an_opaque_piece_percent": 15, "daylight_through_a_10_nm_film_percent": 23, "width_of_hyperbolic_range_eV": 0.0, "absorption_of_a_small_sphere_in_water_um2_per_um3": {"400 to 700 nm": 9.2, "700 to 1350 nm": 1.9}, "mean_interband_ε2_from_800_to_2500_nm": 30}, "structure": {"cell": {"a": 3.355, "c": 9.999}, "sites": [["Li", "2g", 0, 0, 0.338], ["Mg", "1a", 0, 0, 0], ["Hg", "1d", 0.5, 0.5, 0.5], ["Hg", "2h", 0.5, 0.5, 0.1811]], "relaxed_in": "r²SCAN", "starting_structure": "a calculated one from the Open Quantum Materials Database"}, "ground_state": {"method": "r²SCAN", "program": "dft", "energy_above_hull_meV_per_atom": 0, "magnetic_order": "none"}, "notes_on_the_results": {"notes": ["The free electrons' plasma energy is 8.02 eV (8.2 across c and 7.6 along c). With the transitions between bands, the lowest plasmon lies at 7.46 eV, where the mean ε₁ rises through zero and ε₂, with the free electrons' part, is 1.3. By axis, the lowest plasmons are: 7.53 eV across c and 7.38 eV along c.", "The mean ε₂ of the transitions between bands is already over 1 at 0.3 eV, the lowest energy that is looked at, so no onset is given. A clear window, in which it stays under 1 just above the plasmon, is looked for only where the plasmon lies under 5 eV.", "At 633 nm, depending on the polarisation, it reflects 78% across c and 82% along c, a contrast of 4 points.", "Between 0.5 and 5 eV, a small sphere of it in water absorbs with its most prominent peak at 4.80 eV, where its cross-section for each volume is 222 μm² per μm³ and ε is −3.0 + 2.1i. The sphere's plasmon needs ε₁ near −3.5 and a small ε₂.", "From 7.74 eV to 7.90 eV, ε₁ is negative for one polarisation and positive for another, and that is the widest of several such stretches. But to count as hyperbolic it has to be larger in size than ε₂ in both, and no such range is 0.05 eV wide. Within that stretch it comes nearest at 7.76 eV, where ε is 0.03 + 1.5i across c and −0.03 + 1.7i along c."]}, "run_times": {"this_property": ["r²SCAN single point with independent-particle optics (6 atoms, 486 k-points, 74 bands, k·p interpolation between the k-points): 49 s on 4 vCPUs (Intel Xeon)."]}}